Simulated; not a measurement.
{"formula": "La2AgIn2", "space_group": "C2/m", "property": "optical response and colour of a metal", "method": {"name": "r²SCAN", "program": "our DFT code", "known_error": "In our tests on 21 metals, its reflectance near 633 nm missed the measured one by 4 percentage points in the median, but by 19 to 28 in copper, TiN and AuAl₂, and in an earlier test by 38 in VN."}, "notes": ["The spectrum is that of independent particles, without local fields or spin–orbit coupling. The free electrons' damping isn't calculated, but taken as 0.1 eV. The transitions between bands are smeared by 0.1 eV, and their lifetimes, which would smooth peaks and dips, are left out.", "A reflectance is a flat surface's at normal incidence, and the colour is that of its mirror reflection in daylight. They and ε are means over polarisations. The film is free-standing and has that mean ε, and the sunlight is AM1.5G. The sphere is far smaller than the wavelength, and a value for a range is a mean over photon energy.", "r²SCAN puts the filled d bands of Ag too high, so any transitions from them begin too low, in a true metal by some tenths of an eV. r²SCAN misplaces the f levels of La, so the transitions from or to them are unreliable.", "The lowest plasmon is taken as the first energy at which ε₁ rises through zero with an ε₂ under 2, or under 5 if that zero is sharp. The strongest peak of energy loss can lie far higher. Over 8 eV ε₁ often grazes zero, so the plasmon can be many eV wide, and another zero could have counted. Its energy hasn't been tested against measurement."], "structure": {"cell": {"a": 11.443, "b": 4.883, "c": 11.726, "beta": 117.27}, "sites": [["La", "4i", 0.0224, 0, 0.3346], ["La", "4i", 0.181, 0, 0.1077], ["Ag", "4i", 0.2743, 0, 0.6551], ["In", "4i", 0.3578, 0, 0.4351], ["In", "4i", 0.4757, 0, 0.1155]], "relaxed_in": "r²SCAN", "starting_structure": "a calculated one from the Alexandria database"}, "values": {"unscreened_plasma_energy_of_free_electrons_eV": 2.33, "least_unscreened_plasma_energy_over_polarisations_eV": 1.88, "polarisation_of_plasmon_and_onset": "in the direction in which the crystal conducts best", "lowest_plasmon_eV": 11.39, "interband_onset_eV": null, "reflectance_percent": {"450 nm": 45, "550 nm": 53, "633 nm": 53, "650 nm": 53}, "permittivity_at_633_nm": {"ε1": -1.1, "ε2": 18}, "interband_ε2": {"0.5 eV": 54, "0.75 eV": 40, "1 eV": 28, "1.25 eV": 24, "1.5 eV": 20, "2 eV": 18, "3 eV": 8.2, "5 eV": 7.3}, "plasmonic_quality_−ε1/ε2_at_633_nm": 0.06, "colour_CIELAB": {"L*": 78, "a*": -3, "b*": 7, "C*": 8}, "sunlight_absorbed_by_an_opaque_piece_percent": 46, "daylight_through_a_10_nm_film_percent": 29, "width_of_hyperbolic_range_eV": 0.0, "absorption_of_a_small_sphere_in_water_um2_per_um3": {"400 to 700 nm": 22, "700 to 1350 nm": 6.3}, "mean_interband_ε2_from_800_to_2500_nm": 32}, "ground_state": {"method": "r²SCAN", "program": "our DFT code", "energy_above_hull_meV_per_atom": 35, "magnetic_order": "none"}, "repeats": [{"of": "a metal's optical spectrum", "report": ["Where the record gives no value, any figure that this repeat has for it isn't a value either.", "Optical spectrum by independent particles, in VASP with r²SCAN, on the structure that r²SCAN relaxed in our DFT code, without local fields or spin–orbit coupling. It takes from our DFT code what the highest bands add to ε₁. The free electrons' damping isn't calculated, but taken as 0.1 eV. VASP smears the transitions by 0.25 eV, against 0.1 in our DFT code, so more of the lowest ones' absorption can show at 0.5 eV.", "The free electrons' plasma energy is 2.20 eV (2.4 along b, 2.2 at 25° from a and 1.9 at 53° from c). The plasmon is given for light polarised in the direction in which the crystal conducts best. That polarisation's ε₁ first rises through zero at 1.03 eV, but with an ε₂ of 24 that is too damped to count as a plasmon. The lowest zero that is sharp, or has little loss, is the plasmon at 11.34 eV.", "The transitions between bands give a mean ε₂ of 59 at 0.5 eV, 30 at 1 eV, 17 at 2 eV, 8.3 at 3 eV and 7.3 at 5 eV. For light polarised in the direction in which the crystal conducts best, their ε₂ is already over 1 at 0.3 eV, the lowest energy that is looked at, so no onset is given. A clear window, in which it stays under 1 just above the plasmon, is looked for only where the plasmon lies under 5 eV.", "At 633 nm (1.96 eV) the mean ε is −0.95 + 17i, so that −ε₁/ε₂ is 0.06, and a flat surface reflects 52%, as a mean over polarisations. By axis, ε is −4.4 + 18i along a, 0.30 + 16i along b and 1.3 + 17i perpendicular to the ab plane. With the polarisation, the reflectance runs from 49 to 57%, a contrast of 8 points.", "It reflects 46% at 450 nm, 52% at 550 nm and 52% at 650 nm. In daylight that is a lightness L* of 77, with a* = −2 (red is positive and green negative) and b* = 6 (yellow is positive and blue negative), for a chroma of 6.", "An opaque piece absorbs 46% of sunlight (AM1.5G), and a free film 10 nm thick, with its ε averaged over directions, would pass 29% of daylight.", "A sphere of it in water, far smaller than the wavelength, has a cross-section for absorption, in μm² for each μm³, of 22 from 400 to 700 nm and 6.2 from 700 to 1350 nm, as means over photon energy. It has no strong, clear peak between 0.5 and 5 eV, but rises to 71 by 5 eV. The sphere's plasmon needs ε₁ near −3.5 and a small ε₂.", "From 800 to 2500 nm the transitions between bands give a mean ε₂ of 33. Within that range their ε₂ is 59 at 0.5 eV, 42 at 0.75 eV, 30 at 1 eV, 24 at 1.25 eV and 21 at 1.5 eV.", "From 0.3 eV, the lowest energy that is looked at, to 2.18 eV, ε₁ is negative for one polarisation and positive for another, and that is the widest of several such stretches. But to count as hyperbolic it has to be larger in size than ε₂ in both, and no such range is 0.05 eV wide. Within that stretch it comes nearest at 0.46 eV, where ε is −15 + 63i along b and 19 + 69i at 46° from a.", "These values are from the mean of the spectra on several k-meshes, whose plasma energies are 2.2, 2.2 and 2.2 eV."]}], "notes_on_the_results": {"notes": ["The free electrons' plasma energy is 2.33 eV (2.8 along b, 2.2 at 30° from c and 1.9 at 57° from a). The plasmon is given for light polarised in the direction in which the crystal conducts best. That polarisation's ε₁ first rises through zero at 1.06 eV, but with an ε₂ of 21 that is too damped to count as a plasmon. The lowest zero that is sharp, or has little loss, is the plasmon at 11.39 eV.", "Up to 8 eV, the mean ε₂ of the transitions between bands has a local peak of 10 at 3.8 eV. For light polarised in the direction in which the crystal conducts best, the ε₂ of the transitions between bands is already over 1 at 0.3 eV, the lowest energy that is looked at, so no onset is given. A clear window, in which it stays under 1 just above the plasmon, is looked for only where the plasmon lies under 5 eV.", "At 633 nm, by axis, ε is −4.4 + 18i at 4° from a, 0.19 + 18i along b and 0.97 + 18i nearly perpendicular to the ab plane. Depending on the polarisation, the reflectance runs from 51 to 57%, a contrast of 6 points.", "The absorption of a small sphere of it in water has no strong, clear peak between 0.5 and 5 eV, but rises to 70 μm² per μm³ by 5 eV. The sphere's plasmon needs ε₁ near −3.5 and a small ε₂.", "From 0.3 eV, the lowest energy that is looked at, to 2.04 eV, ε₁ is negative for one polarisation and positive for another, and that is the widest of several such stretches. But to count as hyperbolic it has to be larger in size than ε₂ in both, and no such range is 0.05 eV wide. Within that stretch it comes nearest at 0.44 eV, where ε is −22 + 51i along b and 19 + 73i at 37° from a."]}, "run_times": {"this_property": ["Our DFT code, r²SCAN single point with independent-particle optics (10 atoms, 240 k-points, 120-point k-mesh for the optics, 195 bands, k·p interpolation between the k-points): 59 s on 16 vCPUs (AMD EPYC)."]}}